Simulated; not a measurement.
{"formula": "Cu2ZnGeSe4", "space_group": "I-42m", "property": "point defect", "of": {"defect": "Mg on Cu's site"}, "method": {"name": "r²SCAN supercell at one k-point, searched from several starting structures in PBEsol, corrected for its size, and set against HSE06's band edges, with the energies of the states that are stable or nearly so from a larger supercell of 128 atoms", "program": "VASP 6.6.1, with our DFT code for the band edges and the permittivity, and pydefect 0.10.1 for the correction", "known_error": "Twenty donors' levels were 0.15 eV from measured ones on average, but the seven deeper than 0.1 eV were 0.4 off and the worst 1.4; formation energies were 0.5 eV off for Schottky and Frenkel pairs, nearly all in halides, and a like calculation of neutral oxygen vacancies was 0.8 eV off; those tests had no larger supercell and no host whose gap r²SCAN closes."}, "notes": ["Charges from +1 to −1 were calculated, in a supercell of 48 atoms whose images lie 10.4 Å apart. There, at one mean-value k-point, away from Γ, VASP relaxed eight defect structures with PBEsol, and then, with r²SCAN, the best at each charge that the defect held. A relaxation stops, often at its first step in the second functional, once it is predicted to gain under 4 meV more in the first or 8 meV in the second, and that gain is counted. One that runs out of steps may have up to 50 meV left. The size correction (after Kumagai and Oba) uses a static permittivity of 12.8 to 13.3 by axis, from our DFT code's perturbation theory with r²SCAN. That functional gives this crystal a direct gap of only 0.09 eV, so the permittivity is a rough one, from a coarse k-mesh that avoids the points of high symmetry.", "The remaining notes are on the crystal's structure and ground state.", "Another structure of this formula, one from our own calculations in space group I-4, lies 5 meV per atom below the crystal.", "r²SCAN puts Cu's and Ag's filled d levels too high, so such a compound's gap is typically 0.6 to 1.1 eV too narrow, and can close."], "caution": "Some of these results are doubtful; see the notes after them.", "values": {"host_band_gap_eV": 0.8, "stable_charges": [1, 0], "transition_levels": [{"charges": "+1/0", "above_valence_band_eV": 0.8, "below_conduction_band_eV": 0.01, "kind": "shallow donor"}], "formation_energy_with_fermi_level_at_valence_band_top_eV": {"+1": 0.15, "0": 0.94}, "formation_energy_with_fermi_level_in_mid_gap_eV": 0.55, "growth_for_these_energies": {"favours_the_defect": "most", "chemical_potentials_from_elements_at_0_K_eV": {"Mg": -2.52, "Cu": -0.2}, "in_equilibrium_with": ["the phases into which the crystal would decompose, in its place", "elemental Ge", "solid ZnSe from the Materials Project", "solid Cu₅Ge₂Se₇ (structure by analogy)", "solid Mg₂GeSe₄ from the Materials Project"]}}, "structure": {"cell": {"a": 5.58, "c": 11.187}, "sites": [["Cu", "4d", 0, 0.5, 0.25], ["Zn", "2a", 0, 0, 0], ["Ge", "2b", 0, 0, 0.5], ["Se", "8i", 0.2451, 0.2451, 0.3709]], "relaxed_in": "r²SCAN", "starting_structure": "a calculated one from the Materials Project"}, "ground_state": {"method": "r²SCAN", "program": "our DFT code", "energy_above_hull_meV_per_atom": 8, "magnetic_order": "none"}, "notes_on_the_results": {"notes": ["Aligned by the mean electrostatic potential, HSE06's valence-band top lies 0.54 eV below r²SCAN's, and its conduction-band bottom 0.16 eV above r²SCAN's, whose gap is 0.10 eV with the supercell's settings. Unless it is said below, a deep level stays put while those edges move, so its depth changes by that edge's shift.", "With r²SCAN, VASP also relaxed the states that are stable or nearly so in a larger supercell, of 128 atoms whose images lie 15.8 Å apart, and corrected them likewise. That changed their energies by 0.00 eV at +1. The results include those changes, while the structures and any other state's energy are the first cell's. Counting from the valence-band top, the first cell alone gave (+1/0) shallow, under 0.01 eV from the conduction-band bottom by a hydrogen-like model.", "The level (+1/0) is shallow: no deeper state of its electron was found by a search that began in PBEsol, and a hydrogen-like model with a calculated band mass of 0.088 free-electron masses binds it by under 0.01 eV.", "At a charge of +1, it has 4 Se at 2.52 Å, where Cu had 4 Se at 2.39 Å.", "These energies put the crystal 8 meV per atom above its competing phases of other formulas, which is within the functional's error, so it is taken as level with them, which narrows the chemical potentials' range or fixes them.", "At a charge of −1 the extra electrons spread widely from each of the search's usual starting structures that settled in PBEsol, whose conduction band lies too low. So four distorted starting structures were relaxed again at a k-point where that band lies 0.24 eV higher. None gave a settled structure with those electrons localised in the gap. A DX centre isn't ruled out.", "With so narrow a gap in r²SCAN the bands are far from parabolic, so the band mass is rough, and so is a shallow level's depth. Only the nearest neighbours are listed, so longer bonds may be left out."]}, "run_times": {"this_property": ["Our DFT code, r²SCAN single point (8 atoms, 75 k-points): 7 s on 4 vCPUs (AMD EPYC).", "Our DFT code, HSE06 single point with band energies, 2 runs (8 atoms, 5×5×5 k-mesh): 74 s (bands at 2 k-points) and 80 s (bands at 3 k-points) on 16 vCPUs (AMD EPYC).", "Our DFT code, HSE06 single point (8 atoms, 5×5×5 k-mesh): 39 s on 16 vCPUs (AMD EPYC).", "Our DFT code, r²SCAN single point with band energies (8 atoms, 147 k-points, bands at 4 k-points): 9 s on 4 vCPUs (AMD EPYC).", "Our DFT code, r²SCAN DFPT permittivity and Born charges with their ground state (8 atoms, 75 k-points): 11 min on 4 vCPUs (AMD EPYC).", "Our DFT code, r²SCAN DFPT Γ-point phonons with their ground state (8 atoms, 75 k-points): 12 min on 16 vCPUs (AMD EPYC).", "pydefect, finite-size charge corrections, 9 runs: 2 to 3 s each on 4 vCPUs (AMD EPYC), summing to 21 s.", "Its runs, timed or not, include those on the perfect crystal, and any on an element, but not those behind its hull of competing phases."]}}